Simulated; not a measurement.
{"formula": "ZrTi2Co", "space_group": "Pnma", "property": "electric field gradients and quadrupole couplings", "method": {"name": "r²SCAN", "program": "dft", "known_error": "In our tests on 74 crystals, 83 quadrupole couplings of various elements lay typically 10% from the measured ones, and within 25% four times in five, though small ones can be far off."}, "notes": ["The gradients are for atoms at rest. Vzz is the tensor's principal value of largest size. A coupling is the size of eQVzz/h, for the isotope's tabulated quadrupole moment Q (Stone, IAEA, INDC(NDS)-0833, 2021).", "The remaining notes are on the crystal's structure and ground state.", "r²SCAN puts the magnetic metals Cr, Fe and Co too low in energy beside many of their compounds, so one that has been made can seem unstable, most of all where that element is among its competing phases."], "caution": "Some of these results are doubtful; see the notes after them.", "values": {"sites": {"Zr": {"Vzz_1e21_V_per_m2": -5.81, "asymmetry": 0.34, "isotope": "91Zr", "quadrupole_coupling_size_MHz": 24.7, "highest_NQR_line_MHz": 7.26}, "Ti": {"Vzz_1e21_V_per_m2": 5.49, "asymmetry": 0.61, "isotope": "49Ti", "quadrupole_coupling_size_MHz": 32.8, "highest_NQR_line_MHz": 6.74}, "Co": {"Vzz_1e21_V_per_m2": -1.71, "asymmetry": 0.44, "Vzz_axis": "at 75° to its shortest bond (to Ti)", "isotope": "59Co", "quadrupole_coupling_size_MHz": 17.4, "highest_NQR_line_MHz": 3.66}}}, "structure": {"cell": {"a": 7.761, "b": 6.383, "c": 5.435}, "sites": [["Zr", "4c", 0.0274, 0.25, 0.0916], ["Ti", "8d", 0.1755, 0.0406, 0.6053], ["Co", "4c", 0.4046, 0.25, 0.8542]], "relaxed_in": "r²SCAN", "starting_structure": "a calculated one from the Alexandria database"}, "ground_state": {"method": "r²SCAN", "program": "dft", "energy_above_hull_meV_per_atom": 84, "magnetic_order": "none"}, "notes_on_the_results": {"notes": ["By Löwdin's projections, Co's d orbitals hold 7.90 electrons, and dxy + dx²−y² − (dxz + dyz)/2 − dz² is +0.03, with z along the axis of Vzz. These counts move charge from anions to cations, so they compare only between sites with like neighbours, and to about 0.03 electron. A positive imbalance makes Vzz more positive, but uneven p orbitals, which aren't counted, often outweigh it.", "At Zr and Ti, a coarser mesh of k-points may change the gradient by up to a quarter, or by 0.04 × 10²¹ V/m² where it is small.", "The remaining notes are on the crystal's structure and ground state.", "Another structure of this formula, one from OQMD in space group Cmcm, lies 38 meV per atom below the crystal."]}, "run_times": {"this_property": ["r²SCAN single point with electric field gradients, 2 runs (16 atoms): 22 s (336 k-points) and 43 s (672 k-points) on 16 vCPUs (Intel Xeon).", "r²SCAN single point (16 atoms, 336 k-points): 37 s on 16 vCPUs (Intel Xeon).", "Together these used 27 vCPU-minutes."]}}